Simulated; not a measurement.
{"film": "amorphous In–Ga–Zn oxide (In:Ga:Zn = 3:1:1)", "defect": "one added H", "method": "Plane-wave PAW DFT in VASP 6.6.1, with the potentials In_d, Ga_d_GW, Zn, O and H, at 450 eV, in a periodic amorphous cell of about 72 metal atoms, made self-consistent at the one k-point (¼, ¼, ¼). Each run begins with a rough one in PBEsol, which in a charged cell gives a BRMIX warning, as it starts from neutral atoms. Every run is a single point at a structure that r²SCAN relaxed in our DFT code, in a cell that a learned potential had quenched. A defect's structure is a minimum from a search about one site. It needn't be the lowest there, nor its charge the stable one. The cell has one defect for about 100 O, and a uniform background cancels any charge. Its O are matched to the perfect film's by the least movement, which also names any vacant site, and a distance from the defect is from the nearest of that site and its H. r²SCAN and LAK are meta-GGAs, and HSE06 is a screened hybrid. A quadrupole coupling, as NMR sees it, is C_Q = eQV_zz/h, where V_zz is the largest principal value in size of the electric field gradient at the nucleus, with the atoms at rest and no spin. η is that tensor's asymmetry, from 0 to 1, and near 1 the sign of C_Q means little. Q is 2.85783 for ²H, −25.58 for ¹⁷O, 772 for ¹¹⁵In, 107 for ⁷¹Ga and 122 for ⁶⁷Zn, in mb (Pyykkö, Mol. Phys. 116, 1328, 2018), the last good to 8%. The cores are frozen, so their polarisation is left out. The atoms described are any H, any hydroxyl's O, the nearest metal to any H on metal and, where electrons are trapped, the nearby metal or pair of metals whose spheres gain most s electrons in r²SCAN. Beside an H, those must also match the metals that hold the electrons in our DFT code. If that leaves no O or no metal, the most changed one is added, which is that within 4 Å whose 1s level the defect moves most, up or down. In, Ga and Zn count as bonded to O within 2.65, 2.35 and 2.5 Å, and to H within 2.45, 2.2 and 2.25, and H to O within 1.3.", "film's_making": "The film is modelled by 8 cubic, periodic and stoichiometric cells of 168 atoms, with no surface and no hydrogen of their own. A learned potential cooled each from a melt, at 10 K/ps from 1,900 to 700 K, at no pressure. r²SCAN relaxed the cells to zero pressure, though a cube keeps a shear stress of about 1 GPa, and aged them: it put a vacancy (neutral, and +2) or a proton at each O, or a hydride beside each metal atom, relaxed, undid that and relaxed again, and kept any form that was over 0.04 eV lower with no O–O or metal–metal bond. A wider search can still find lower ones. A sputtered or ALD film isn't made so, and its structure may differ.", "known_errors": "Against PySCF's r²SCAN with all electrons in 11 small molecules, the gradients at In, Ga and Zn were on average 10 to 12% too small with the usual potentials, and 2 to 4% with semicore ones, which free the next s and p shells. With either they were about 4% too small at O, and 3% too large at H. In four cells of amorphous InGaZnO₄, semicore potentials raised In's by 10%, Ga's by 9% and Zn's by 4%. No value here is corrected for that. In five defects' cells with the usual potentials, a cutoff of 600 eV or four k-points moved an element's in r²SCAN by under 1% on average. No larger cell was tried, and no second code has repeated a film.", "lab_check": "Against seven measured couplings of Zn, Ga and O in crystalline oxides and hydroxides, r²SCAN's median miss was 20%, which misses our bar of 15%, LAK's 20% and HSE06's 18%. r²SCAN's were 20 to 26% too small at three Ga, 43% at the one Zn, and up to 17% too large at three O. With semicore potentials, which we tried afterwards, its median miss was 18%. We found none at In or H, or in a film.", "series": "Quadrupole couplings: added H atoms in amorphous In–Ga–Zn oxide (In:Ga:Zn = 3:1:1)", "cell": {"name": "cell 8, site 123", "atoms_with_no_defect": "In42 Ga14 Zn14 O98", "side_Å": 12.97, "film's_density_g/cm³": 6.27}, "charge": "−1", "hydrogen_is": "H on metal", "atoms_within_4_Å_of_the_defect_or_described_below,_by_their_numbers_in_this_cell,_xyz_in_Å": "H 168: 0.00 0.00 0.00; Ga 44: 1.13 0.78 1.10; In 32: 0.15 -1.49 -1.14; O 80: 2.40 -0.52 0.29; O 107: -0.43 1.83 1.65; O 94: -0.92 -2.39 0.47; O 122: 1.31 2.20 -0.54; O 123: 0.18 0.07 -2.72; O 83: -2.46 -0.20 -1.45; O 112: 1.11 -0.49 2.61; Zn 63: -0.51 2.91 0.00; O 145: -3.08 0.07 1.21; In 10: -0.29 -2.31 2.44; In 25: 1.77 1.44 -2.50; In 7: -2.96 -1.77 -0.01; In 24: -1.89 0.80 2.79; O 78: -1.80 2.64 -1.45; In 11: -1.68 1.14 -2.93; O 130: 1.75 -2.89 -1.23; O 121: 2.51 1.83 1.89; In 35: -3.44 1.43 -0.41; O 164: -0.73 -3.17 -2.13; In 5: 3.04 -1.47 2.09; Ga 42: 3.93 -0.10 -0.63", "about_this_form": ["This form came from a search for H on metal, which usually isn't the lowest at this charge: in r²SCAN a hydroxyl beside a metal–metal bond is often lower."], "nuclei": [{"nucleus": "²H of atom 168", "is": "an H on metal", "neighbours_(and_how_many_O_each_metal_has)": "Ga at 1.76 Å (5 O), In at 1.88 Å (4 O); nearest O at 2.47 and 2.50 Å", "C_Q_MHz": {"r²SCAN": 0.061, "LAK": 0.063, "HSE06": 0.063}, "η": {"r²SCAN": 0.23, "LAK": 0.23, "HSE06": 0.24}}, {"nucleus": "¹⁷O of atom 80", "is": "the most changed O within 4 Å", "neighbours_(and_how_many_O_each_metal_has)": "Ga at 1.84 Å (4 O), Ga at 1.98 Å (5 O), In at 2.14 Å (6 O)", "from_the_defect_Å": 2.47, "in_the_perfect_film": "Ga at 1.89 Å (5 O), Ga at 1.95 Å (5 O), In at 2.32 Å (5 O), In at 2.44 Å (6 O)", "moved_from_there_Å": 0.33, "in_the_perfect_film_in_r²SCAN": {"C_Q_MHz": -3.23, "η": 0.68}, "C_Q_MHz": {"r²SCAN": 3.5, "LAK": 3.31, "HSE06": 3.64}, "η": {"r²SCAN": 0.66, "LAK": 0.69, "HSE06": 0.65}}, {"nucleus": "⁷¹Ga of atom 44", "is": "the nearest metal to an H on metal", "neighbours": "O at 1.91, 1.96, 1.97, 1.98 and 2.18 Å; H at 1.76 Å; nearest metal Zn at 2.91 Å", "from_the_defect_Å": 1.76, "in_the_perfect_film": "O at 1.82, 1.85, 1.89, 1.94 and 2.29 Å; nearest metal Zn at 2.94 Å", "moved_from_there_Å": 0.13, "in_the_perfect_film_in_r²SCAN": {"C_Q_MHz": -18.2, "η": 0.95}, "C_Q_MHz": {"r²SCAN": 12.5, "LAK": 12.8, "HSE06": 12.8}, "η": {"r²SCAN": 0.39, "LAK": 0.39, "HSE06": 0.34}}], "other_atoms_within_4_Å": {"columns": "the atom (and its neighbours), its distance from the defect in Å, C_Q in MHz in the perfect film in r²SCAN, the same here in r²SCAN, LAK and HSE06, and η here in r²SCAN", "rows": ["In 32 (4 O and 1 H, was 5 O) 1.88 114 -211 -209 -222 0.94", "O 107 (In2GaZn, was InGaZn) 2.50 4.68 2.73 2.52 2.90 0.94", "O 94 (In4, was In3) 2.61 5.15 -2.96 -2.78 -3.17 0.95", "O 122 (In2GaZn) 2.62 2.62 2.11 1.89 2.28 0.59", "O 123 (In4) 2.72 2.69 2.41 2.33 2.46 0.20", "O 83 (In3) 2.86 4.78 4.93 4.54 5.22 0.78", "O 112 (In3Ga) 2.88 1.79 -1.72 -1.63 -1.79 0.38", "Zn 63 (4 O) 2.96 13.2 18.4 18.9 18.9 0.39", "O 145 (In3Zn) 3.31 -1.44 -1.99 -1.90 -2.08 0.13", "In 10 (5 O) 3.37 128 -65 -66 -70 0.56", "In 25 (5 O) 3.39 251 224 222 234 0.82", "In 7 (6 O) 3.45 159 165 162 174 0.51", "In 24 (5 O) 3.47 234 198 197 209 0.66", "O 78 (In3Zn) 3.51 1.69 2.13 1.98 2.26 0.60", "In 11 (5 O) 3.57 -195 -218 -214 -231 0.45", "O 130 (In2Zn2, was In2Zn) 3.59 4.13 4.33 4.07 4.48 0.20", "O 121 (InGa2) 3.64 4.51 4.74 4.44 4.95 0.76", "In 35 (5 O) 3.75 -246 -218 -216 -233 0.63", "O 164 (InGaZn) 3.89 4.98 5.26 4.96 5.43 0.31", "In 5 (6 O) 3.97 -135 118 116 124 0.88", "Ga 42 (4 O, was 5 O) 3.98 11.2 -13.5 -13.7 -14.1 0.25"]}, "run_times": ["r²SCAN ground state, with core levels and field gradients, in VASP, 2 runs (168 to 169 atoms): 690 to 894 s each on 16 vCPUs (AMD EPYC).", "LAK ground state, with core levels and field gradients, in VASP (169 atoms): 1,037 s on 16 vCPUs (AMD EPYC).", "HSE06 ground state, with core levels and field gradients, in VASP (169 atoms): 3,498 s on 16 vCPUs (AMD EPYC)."]}